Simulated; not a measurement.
{"formula": "GaV4S8", "space_group": "F-43m", "property": "magnetocrystalline anisotropy and orbital moments", "method": {"name": "r²SCAN with spin–orbit coupling, by second variation with a local stand-in for r²SCAN's exchange–correlation kernel in the spins' response", "program": "dft", "known_error": "We haven't tested its orbital moments against measurements."}, "notes": ["Orbital moments are means over a site's atoms, within atomic spheres, in second variation, and positive where parallel to the atom's spin.", "The finest k-mesh has 216 points, with 130 empty bands and a smearing of 0.1 eV.", "An element's sites are numbered as they come in the structure.", "The remaining notes are on the crystal's structure and ground state.", "Without a U, r²SCAN can turn an insulating sulfide or selenide with moments into a metal, as r²SCAN did GaV₄S₈ in our tests, though most such metals had no gap in HSE06 either.", "r²SCAN can give a metal moments that are too large, or that the real one lacks, and can choose the wrong order."], "caution": "The crystal's structure or ground state is in some doubt; see the notes after the results.", "values": {"anisotropy_constant_MJ_per_m3": null, "spin_magnetisation_T": 0.26, "orbital_moments_μB": {"spins along a": {"V": -0.012}}}, "measured": ["Measured: saturation moment per atom 0.062 μB."], "structure": {"cell": {"a": 9.702}, "sites": [["Ga", "4a", 0, 0, 0], ["V", "16e", 0.3938, 0.3938, 0.3938], ["S", "16e", 0.1357, 0.1357, 0.1357], ["S", "16e", 0.6284, 0.6284, 0.6284]], "relaxed_in": "r²SCAN", "starting_structure": "a measured one from the Crystallography Open Database"}, "ground_state": {"method": "r²SCAN", "program": "dft", "energy_above_hull_meV_per_atom": 0, "magnetic_order": "ferromagnetic"}, "notes_on_the_results": {"notes": ["Spin–orbit coupling is added to the collinear state by second variation. In r²SCAN the spin moments within atomic spheres are V 1.15, S1 −0.04, S2 −0.09 μB.", "The crystal and its order are cubic, so to second order in the coupling no direction is favoured. The fourth-order constant that is left isn't calculated. In a metal it is usually some hundredths of a MJ/m³, but can be much more where an atom has a large orbital moment.", "The remaining notes are on the crystal's structure and ground state.", "The V ions lie on a symmetry axis and, by a rough count from the net moment, may have their d level partly filled, and no run started from a Jahn–Teller distortion that alternates from ion to ion. So r²SCAN could have missed a gap that needs such a distortion, or an order of the orbitals or charges."]}, "run_times": {"this_property": ["r²SCAN single point with force-theorem magnetic anisotropy (13 atoms, 6×6×6 k-mesh, spin-polarised): 2.4 min on 4 vCPUs (AMD EPYC)."]}}